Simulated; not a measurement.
{"formula": "AgInBi", "space_group": "F-43m", "property": "orbital make-up of the electronic states", "method": {"name": "r²SCAN+rVV10, with Löwdin's projections of the states", "program": "our DFT code", "known_error": "In our tests on 61 crystals, our DFT code and VASP agreed within 0.05 eV on a centre and 1 point on a share nine times in ten, but another choice of orbitals often changes a share by 10 to 60% of itself, and typically moves a centre by 0.1 eV, or by 0.3 for an early metal's d and 0.7 for a metal's p."}, "notes": ["Our DFT code projects the states on free atoms' orbitals, made orthogonal by Löwdin's method, and our own script averages over energy, so counts and shares are approximate.", "A shell's centre is the mean energy of the middle 80% of its filled states, over all its element's atoms, and its marks are the means around their 10% and 90% points. Its count includes its share of the bonds, so a formally empty shell has one too.", "Energies are from the Fermi level, and states are counted down to −12 eV, or −17 for In 5s, In 5p, Bi 6s and Bi 6p. A shell may have gaps between its marks, so its centre is a mean and needn't be a level. Weight in a distant band can pull a mark far out, and the centre too.", "Densities of states are of both spins, and are converged to about 5%, except beside narrow peaks and in dips. Those at the Fermi level are averaged over about 0.1 eV, so beside a steep edge they take in its tail.", "The rest of the states lies in shells that aren't named, such as most elements' outer s, or in no orbital, as between the atoms. Most metals' empty p shells aren't projected on, so their neighbours' counts and shares take in part of that weight.", "These states are calculated without spin–orbit coupling, which would split Bi 6p and In 5p."], "values": {"filled_shells": {"Ag 4d": {"electrons_per_atom": 9.8, "centre_eV": -5.38, "lower_mark_eV": -6.1, "upper_mark_eV": -4.4}, "In 5s": {"electrons_per_atom": 1.5, "centre_eV": -5.1, "lower_mark_eV": -7.3, "upper_mark_eV": -0.9}, "In 5p": {"electrons_per_atom": 1.9, "centre_eV": null, "lower_mark_eV": null, "upper_mark_eV": -0.6}, "Bi 6s": {"electrons_per_atom": 1.8, "centre_eV": -10.98, "lower_mark_eV": -11.9, "upper_mark_eV": -4.6}, "Bi 6p": {"electrons_per_atom": 3.3, "centre_eV": -3.04, "lower_mark_eV": -6.4, "upper_mark_eV": -0.6}}, "states_at_the_fermi_level_per_eV_per_atom": 0.47, "mean_states_per_eV_per_atom_in_ranges_from_the_fermi_level": {"−1.5 to 0 eV": 0.42, "−0.3 to 0 eV": 0.43, "0 to 0.3 eV": 0.59, "0 to 1.5 eV": 0.35}, "shares_at_the_fermi_level_percent": {"Bi 6p": 41, "In 5p": 26, "In 5s": 16, "Ag 4d": 6, "Bi 6s": 5, "the rest": 6}, "states_at_the_fermi_level_per_eV_per_atom_of_its_element": {"Ag 4d": 0.078, "In 5s": 0.23, "In 5p": 0.36, "Bi 6s": 0.066, "Bi 6p": 0.58}}, "structure": {"cell": {"a": 6.814}, "sites": [["Ag", "4a", 0, 0, 0], ["In", "4c", 0.25, 0.25, 0.25], ["Bi", "4d", 0.75, 0.75, 0.75]], "relaxed_in": "r²SCAN+rVV10", "starting_structure": "a calculated one from the Alexandria database"}, "ground_state": {"method": "r²SCAN+rVV10", "program": "our DFT code", "energy_above_hull_meV_per_atom": 110, "magnetic_order": "none"}, "notes_on_the_results": {"notes": ["Part of In 5p lies far down, among the s bands, which pull its lower mark down to −10.0 eV, and can pull its centre too, which comes out at −3.39 eV, so neither is given as a value.", "Within 1.5 eV of the Fermi level the density of states, per eV and atom and averaged over about 0.1 eV, is highest (0.62) at +0.25 eV. Within 1.5 eV of the Fermi level it is lowest (0.091) at +0.75 eV."]}, "run_times": {"this_property": ["Our DFT code, r²SCAN+rVV10 single point with density of states (3 atoms, 9×9×9 k-mesh, 17×17×17 k-mesh for the density of states): 29 s on 4 vCPUs (Intel Xeon)."]}}